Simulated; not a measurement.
{"series": "on hydroxylated β-Ga₂O₃(010), with 5.8 terminal OH and 5.8 bridging OH per nm²: MCl₄ binds at O–H and loses Cl as HCl", "what_changes": "the central atom M", "about": "These values are gathered from the members' own records, and the series may have further members that aren't given here. A pair of members is compared in the methods that have both. The methods disagree on it if two put it in opposite orders, each by more than any stated margin, and it's otherwise too close to tell if one is within that margin. Signs are counted likewise. A percentage is null where the mean size is within the margin. Agreement between methods doesn't show that they're right.", "quantities": [{"quantity": "the barrier from the lowest earlier minimum on the surface to the saddle, in eV"}, {"quantity": "the largest rise on the whole way from the reactants to the products, any desorption included, in eV", "methods_and_checks": ["Plane-wave PAW DFT on slabs in the DFT code, with no zero-point terms. A learned potential proposed the structures, r²SCAN+rVV10 converged them, and any other method is a single point on those. This sort of step missed our check against measurements. Against 4 measured apparent activation energies, of silanes with silica's OH and of water with Al–CH₃, with zero-point terms added, r²SCAN+rVV10 was off by 0.27 eV on average (31% of their mean size), and too low in 2. On the same structures the error was 0.26 eV (30%) in HSE06-D3(BJ), 0.28 eV (33%) in rev-vdW-DF2, 0.48 eV (56%) in RPBE. Of 5 differences over 0.3 eV between those cases, r²SCAN+rVV10 had the right sign in 3, and was off by 0.45 eV (55%) on average. One reference was measured in supercritical CO₂, and one is our slope through two measured rates. No barrier of a metal precursor, or on a nitride, was checked. As a rough test of energies, one molecule's ligand exchanges in r²SCAN+rVV10 released this share of a whole cycle's measured heat, which includes the film's condensation: 72% for Al₂O₃. RPBE has no dispersion term, so can put a state that dispersion binds, as it does a large adsorbed molecule, far too high. The methods' agreement is therefore also counted without it."], "members": [{"member": "Hf", "note": "Its own record lists a doubt. Its largest rise ends at a product far above its lowest.", "r²SCAN+rVV10": 1.81, "HSE06-D3(BJ)": 1.81, "rev-vdW-DF2": 1.63, "RPBE": 1.56, "ωB97M-V": 1.77}, {"member": "Sn", "note": "Its own record lists a doubt. Its largest rise ends at a product far above its lowest.", "r²SCAN+rVV10": 1.44, "HSE06-D3(BJ)": 1.42, "rev-vdW-DF2": 1.24, "RPBE": 1.3, "ωB97M-V": 1.38}, {"member": "Ti", "note": "Its own record lists a doubt. Its barrier is out of a deeper well, in which a ligand has passed to the surface.", "r²SCAN+rVV10": 1.16, "HSE06-D3(BJ)": 1.15, "rev-vdW-DF2": 0.96, "RPBE": 0.58, "ωB97M-V": 1.11}, {"member": "Zr", "note": "Other bonds changed too, so its value isn't this step's."}], "agreement": {"margin": 0.03, "all methods but RPBE": {"on_each_member's_sign": {"agree": 3, "disagree": 0}, "on_each_pair's_order": {"agree": 3, "disagree": 0}}, "all methods": {"on_each_member's_sign": {"agree": 3, "disagree": 0}, "on_each_pair's_order": {"agree": 3, "disagree": 0}}, "HSE06-D3(BJ) against r²SCAN+rVV10": {"on_each_member's_sign": {"agree": 3, "disagree": 0}, "on_each_pair's_order": {"agree": 3, "disagree": 0}, "mean_difference": -0.01, "mean_absolute_difference_as_percent_of_the_mean_size": 0.7, "mean_absolute_difference_in_changes_between_members_as_percent_of_their_mean_size": 3.1}, "rev-vdW-DF2 against r²SCAN+rVV10": {"on_each_member's_sign": {"agree": 3, "disagree": 0}, "on_each_pair's_order": {"agree": 3, "disagree": 0}, "mean_difference": -0.193, "mean_absolute_difference_as_percent_of_the_mean_size": 13.2, "mean_absolute_difference_in_changes_between_members_as_percent_of_their_mean_size": 3.1}, "ωB97M-V against r²SCAN+rVV10": {"on_each_member's_sign": {"agree": 3, "disagree": 0}, "on_each_pair's_order": {"agree": 3, "disagree": 0}, "mean_difference": -0.05, "mean_absolute_difference_as_percent_of_the_mean_size": 3.4, "mean_absolute_difference_in_changes_between_members_as_percent_of_their_mean_size": 3.1}, "RPBE against r²SCAN+rVV10": {"on_each_member's_sign": {"agree": 3, "disagree": 0}, "on_each_pair's_order": {"agree": 3, "disagree": 0}, "mean_difference": -0.323, "mean_absolute_difference_as_percent_of_the_mean_size": 22.0, "mean_absolute_difference_in_changes_between_members_as_percent_of_their_mean_size": 67.7}}}, {"quantity": "the saddle's energy from the gas, in eV"}, {"quantity": "the adsorption energy, in eV", "methods_and_checks": ["Plane-wave PAW DFT on slabs in the DFT code, with no zero-point terms. A learned potential proposed the structures, r²SCAN+rVV10 converged them, and any other method is a single point on those. This sort of step missed our check against measurements. Against 4 measured apparent activation energies, of silanes with silica's OH and of water with Al–CH₃, with zero-point terms added, r²SCAN+rVV10 was off by 0.27 eV on average (31% of their mean size), and too low in 2. On the same structures the error was 0.26 eV (30%) in HSE06-D3(BJ), 0.28 eV (33%) in rev-vdW-DF2, 0.48 eV (56%) in RPBE. Of 5 differences over 0.3 eV between those cases, r²SCAN+rVV10 had the right sign in 3, and was off by 0.45 eV (55%) on average. One reference was measured in supercritical CO₂, and one is our slope through two measured rates. No barrier of a metal precursor, or on a nitride, was checked. As a rough test of energies, one molecule's ligand exchanges in r²SCAN+rVV10 released this share of a whole cycle's measured heat, which includes the film's condensation: 72% for Al₂O₃. RPBE has no dispersion term, so can put a state that dispersion binds, as it does a large adsorbed molecule, far too high. The methods' agreement is therefore also counted without it."], "members": [{"member": "Hf", "note": "Its own record lists a doubt. Its largest rise ends at a product far above its lowest.", "r²SCAN+rVV10": -2.58, "HSE06-D3(BJ)": -2.69, "rev-vdW-DF2": -2.18, "RPBE": -0.87, "ωB97M-V": -2.67}, {"member": "Sn", "note": "Its own record lists a doubt. Its largest rise ends at a product far above its lowest.", "r²SCAN+rVV10": -1.9, "HSE06-D3(BJ)": -1.88, "rev-vdW-DF2": -1.49, "RPBE": -0.19, "ωB97M-V": -1.81}, {"member": "Ti", "note": "Its own record lists a doubt. Its barrier is out of a deeper well, in which a ligand has passed to the surface.", "r²SCAN+rVV10": -1.85, "HSE06-D3(BJ)": -1.96, "rev-vdW-DF2": -1.5, "RPBE": -0.2, "ωB97M-V": -1.87}, {"member": "Zr", "note": "Its own record lists a doubt. Its largest rise ends at a product far above its lowest.", "r²SCAN+rVV10": -2.45, "HSE06-D3(BJ)": -2.57, "rev-vdW-DF2": -2.08, "RPBE": -0.78, "ωB97M-V": -2.57}], "agreement": {"margin": 0.03, "all methods but RPBE": {"on_each_member's_sign": {"agree": 4, "disagree": 0}, "on_each_pair's_order": {"agree": 5, "disagree": 1}}, "all methods": {"on_each_member's_sign": {"agree": 4, "disagree": 0}, "on_each_pair's_order": {"agree": 5, "disagree": 1}}, "HSE06-D3(BJ) against r²SCAN+rVV10": {"on_each_member's_sign": {"agree": 4, "disagree": 0}, "on_each_pair's_order": {"agree": 5, "disagree": 1}, "mean_difference": -0.08, "mean_absolute_difference_as_percent_of_the_mean_size": 4.1, "mean_absolute_difference_in_changes_between_members_as_percent_of_their_mean_size": 15.3}, "rev-vdW-DF2 against r²SCAN+rVV10": {"on_each_member's_sign": {"agree": 4, "disagree": 0}, "on_each_pair's_order": {"agree": 5, "disagree": 0, "too_close_to_tell": 1}, "mean_difference": 0.383, "mean_absolute_difference_as_percent_of_the_mean_size": 17.4, "mean_absolute_difference_in_changes_between_members_as_percent_of_their_mean_size": 7.7}, "ωB97M-V against r²SCAN+rVV10": {"on_each_member's_sign": {"agree": 4, "disagree": 0}, "on_each_pair's_order": {"agree": 5, "disagree": 1}, "mean_difference": -0.035, "mean_absolute_difference_as_percent_of_the_mean_size": 3.6, "mean_absolute_difference_in_changes_between_members_as_percent_of_their_mean_size": 25.5}, "RPBE against r²SCAN+rVV10": {"on_each_member's_sign": {"agree": 4, "disagree": 0}, "on_each_pair's_order": {"agree": 5, "disagree": 0, "too_close_to_tell": 1}, "mean_difference": 1.69, "mean_absolute_difference_as_percent_of_the_mean_size": 76.8, "mean_absolute_difference_in_changes_between_members_as_percent_of_their_mean_size": 8.0}}}, {"quantity": "the reaction energy, in eV", "methods_and_checks": ["Plane-wave PAW DFT on slabs in the DFT code, with no zero-point terms. A learned potential proposed the structures, r²SCAN+rVV10 converged them, and any other method is a single point on those. This sort of step missed our check against measurements. Against 4 measured apparent activation energies, of silanes with silica's OH and of water with Al–CH₃, with zero-point terms added, r²SCAN+rVV10 was off by 0.27 eV on average (31% of their mean size), and too low in 2. On the same structures the error was 0.26 eV (30%) in HSE06-D3(BJ), 0.28 eV (33%) in rev-vdW-DF2, 0.48 eV (56%) in RPBE. Of 5 differences over 0.3 eV between those cases, r²SCAN+rVV10 had the right sign in 3, and was off by 0.45 eV (55%) on average. One reference was measured in supercritical CO₂, and one is our slope through two measured rates. No barrier of a metal precursor, or on a nitride, was checked. As a rough test of energies, one molecule's ligand exchanges in r²SCAN+rVV10 released this share of a whole cycle's measured heat, which includes the film's condensation: 72% for Al₂O₃. RPBE has no dispersion term, so can put a state that dispersion binds, as it does a large adsorbed molecule, far too high. The methods' agreement is therefore also counted without it."], "members": [{"member": "Hf", "note": "Its own record lists a doubt. Its largest rise ends at a product far above its lowest.", "r²SCAN+rVV10": -2.04, "HSE06-D3(BJ)": -2.13, "rev-vdW-DF2": -1.66, "RPBE": -0.49, "ωB97M-V": -2.28}, {"member": "Sn", "note": "Its own record lists a doubt. Its largest rise ends at a product far above its lowest.", "r²SCAN+rVV10": -1.3, "HSE06-D3(BJ)": -1.25, "rev-vdW-DF2": -0.89, "RPBE": 0.28, "ωB97M-V": -1.34}, {"member": "Ti", "note": "Its own record lists a doubt. Its barrier is out of a deeper well, in which a ligand has passed to the surface.", "r²SCAN+rVV10": -1.41, "HSE06-D3(BJ)": -1.53, "rev-vdW-DF2": -1.06, "RPBE": 0.11, "ωB97M-V": -1.58}, {"member": "Zr", "note": "Its own record lists a doubt. Its largest rise ends at a product far above its lowest.", "r²SCAN+rVV10": -2.01, "HSE06-D3(BJ)": -2.15, "rev-vdW-DF2": -1.68, "RPBE": -0.54, "ωB97M-V": -2.22}], "agreement": {"margin": 0.03, "all methods but RPBE": {"on_each_member's_sign": {"agree": 4, "disagree": 0}, "on_each_pair's_order": {"agree": 5, "disagree": 0, "too_close_to_tell": 1}}, "all methods": {"on_each_member's_sign": {"agree": 2, "disagree": 2}, "on_each_pair's_order": {"agree": 5, "disagree": 1}}, "HSE06-D3(BJ) against r²SCAN+rVV10": {"on_each_member's_sign": {"agree": 4, "disagree": 0}, "on_each_pair's_order": {"agree": 5, "disagree": 0, "too_close_to_tell": 1}, "mean_difference": -0.075, "mean_absolute_difference_as_percent_of_the_mean_size": 5.9, "mean_absolute_difference_in_changes_between_members_as_percent_of_their_mean_size": 21.3}, "rev-vdW-DF2 against r²SCAN+rVV10": {"on_each_member's_sign": {"agree": 4, "disagree": 0}, "on_each_pair's_order": {"agree": 5, "disagree": 0, "too_close_to_tell": 1}, "mean_difference": 0.367, "mean_absolute_difference_as_percent_of_the_mean_size": 21.7, "mean_absolute_difference_in_changes_between_members_as_percent_of_their_mean_size": 9.6}, "ωB97M-V against r²SCAN+rVV10": {"on_each_member's_sign": {"agree": 4, "disagree": 0}, "on_each_pair's_order": {"agree": 5, "disagree": 0, "too_close_to_tell": 1}, "mean_difference": -0.165, "mean_absolute_difference_as_percent_of_the_mean_size": 9.8, "mean_absolute_difference_in_changes_between_members_as_percent_of_their_mean_size": 22.7}, "RPBE against r²SCAN+rVV10": {"on_each_member's_sign": {"agree": 2, "disagree": 2}, "on_each_pair's_order": {"agree": 5, "disagree": 0, "too_close_to_tell": 1}, "mean_difference": 1.53, "mean_absolute_difference_as_percent_of_the_mean_size": 90.5, "mean_absolute_difference_in_changes_between_members_as_percent_of_their_mean_size": 12.8}}}]}